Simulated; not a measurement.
{"formula": "Sr3CuTa2O9", "space_group": "C2/m", "property": "effective masses", "method": {"name": "r²SCAN without spin–orbit coupling or phonons, as the bare bands' conductivity masses, averaged over each edge's carriers at 300 K", "program": "The DFT code and BoltzTraP2 26.3.1", "known_error": "We have no test on magnets or on bands as narrow as its electrons', whose masses depend strongly on the functional, and whose real carriers often hop as small polarons."}, "notes": ["A carrier's mass is the harmonic mean over directions.", "The distance to the next band is the least at one k-point, among the states within 0.1 eV of the edge.", "The moments are held in their order, which a real crystal may have lost at 300 K. Another order, even of nearly the same energy, can halve or double a heavy mass.", "Values are capped at 50 mₑ. A heavier mass is only rough, and the interpolation's noise can make it far too light.", "The remaining notes are on the crystal's structure and ground state.", "r²SCAN can choose the wrong magnetic order, or give one to a crystal that really has none."], "caution": "Some of these results are doubtful; see the notes after them.", "structure": {"cell": {"a": 9.697, "b": 5.719, "c": 6.972, "beta": 92.62}, "sites": [["Sr", "2a", 0, 0, 0], ["Sr", "4i", 0.3361, 0, 0.3383], ["Cu", "2c", 0, 0, 0.5], ["Ta", "4i", 0.3265, 0, 0.8218], ["O", "2b", 0, 0.5, 0], ["O", "4e", 0.25, 0.25, 0], ["O", "4i", 0.1486, 0, 0.6884], ["O", "8j", 0.1014, 0.2592, 0.3343]], "relaxed_in": "r²SCAN", "starting_structure": "a calculated one from the Alexandria database"}, "values": {"electron_mass_mₑ": 4.7, "electron_masses_by_direction_mₑ": {"along b": 3.4, "at 24° from [10−1]": 3.8, "at 5° from [101]": 14}, "electron_density_of_states_mass_mₑ": 5.9, "effective_density_of_conduction_states_at_300_K_per_cm3": 3.6e+20, "distance_to_the_next_conduction_band_of_its_spin_eV": 1.59, "hole_mass_mₑ": 1.7, "hole_masses_by_direction_mₑ": {"along b": 1.0, "at 19° from [10−1]": 1.2, "along [101]": "over 50"}, "hole_density_of_states_mass_mₑ": 5.0, "effective_density_of_valence_states_at_300_K_per_cm3": 2.8e+20, "distance_to_the_next_valence_band_of_its_spin_eV": 0.54}, "ground_state": {"method": "r²SCAN", "program": "dft", "energy_above_hull_meV_per_atom": 17, "magnetic_order": "antiferromagnetic"}, "notes_on_the_results": {"notes": ["Holes: 1.04 mₑ along b, 1.20 at 19° from [10−1] and 3100 along [101], with a harmonic mean of 1.67. Their density-of-states mass, with all bands and valleys, is 4.98 mₑ. At the edge's own wavevector, the next band of its spin lies 0.56 eV lower. Among the states within 0.1 eV of the edge, that vertical distance falls to about 0.54 eV.", "The gap of these bands, 1.02 eV, is well under HSE06's, 3.80, but HSE06 can overstate the gaps of such compounds, so either may be the nearer.", "The magnetic cell is twice as large as the crystal's primitive cell. That folds the bands, so the next band can be the same one, brought from another wavevector.", "The remaining notes are on the crystal's structure and ground state.", "The crystal's relaxation began in space group P-3m1 with 15 atoms in the primitive cell, and didn't keep that symmetry.", "Without a U, the gap in r²SCAN of a compound with moments on an open d shell can be several times too narrow."]}, "run_times": {"this_property": ["r²SCAN single point with band energies, 6 runs (30 atoms, 108 k-points, spin-polarised): from 27 s (bands at 2 k-points) to 88 s (bands at 320 k-points) on 16 vCPUs (AMD EPYC), summing to 6.3 min.", "BoltzTraP2, band interpolation and Boltzmann transport (30 atoms, 4 bands, 548 irreducible k-points): 4 s on 4 vCPUs (AMD EPYC).", "Together these used 1.7 vCPU-hours."]}}